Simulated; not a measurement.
{"formula": "Na2VCl5", "space_group": "C2/m", "property": "effective masses", "method": {"name": "r²SCAN+U+rVV10 without spin–orbit coupling or phonons, as the bare bands' conductivity masses, averaged over each edge's carriers at 300 K", "program": "The DFT code and BoltzTraP2 26.3.1"}, "notes": ["A carrier's mass is the harmonic mean over directions.", "The distance to the next band is the least at one k-point, among the states within 0.1 eV of the edge.", "The masses are averaged over magnetic domains.", "The moments are held in their order, which a real crystal may have lost at 300 K. Another order, even of nearly the same energy, can halve or double a heavy mass.", "Values are capped at 50 mₑ. A heavier mass is only rough, and the interpolation's noise can make it far too light.", "These masses can depend strongly on the U, and with the same U two codes differed by a quarter in one of our tests. Real carriers in such a crystal may hop as small polarons, which are left out.", "The remaining notes are on the crystal's structure and ground state.", "In our tests on five chlorides and bromides, the gap in r²SCAN with a U was up to 1.5 eV too narrow.", "r²SCAN+U+rVV10 can choose the wrong magnetic order, or give one to a crystal that really has none."], "caution": "Some of these results are doubtful; see the notes after them.", "values": {"electron_mass_mₑ": "over 50", "electron_masses_by_direction_mₑ": {"at 9° from the normal to the ab plane": 42, "along b": "over 50", "at 9° from a": "over 50"}, "electron_density_of_states_mass_mₑ": 23, "effective_density_of_conduction_states_at_300_K_per_cm3": 2.7e+21, "distance_to_the_next_conduction_band_of_its_spin_eV": 1.03, "hole_mass_mₑ": "over 50", "hole_masses_by_direction_mₑ": {"along b": 40, "at 4° from the normal to the ab plane": "over 50", "at 4° from a": "over 50"}, "hole_density_of_states_mass_mₑ": 18, "effective_density_of_valence_states_at_300_K_per_cm3": 2e+21, "distance_to_the_next_valence_band_of_its_spin_eV": 0.24}, "structure": {"cell": {"a": 11.976, "b": 5.156, "c": 8.062, "beta": 127.39}, "sites": [["Na", "4i", 0.2029, 0, 0.7562], ["V", "2a", 0, 0, 0], ["Cl", "2b", 0, 0.5, 0], ["Cl", "4i", 0.0587, 0, 0.3348], ["Cl", "4i", 0.2415, 0, 0.1501]], "relaxed_in": "r²SCAN+U+rVV10 (U = 1 eV on V)", "starting_structure": "a calculated one from the Alexandria database"}, "ground_state": {"method": "r²SCAN+U+rVV10", "program": "dft", "energy_above_hull_meV_per_atom": 62, "magnetic_order": "antiferromagnetic"}, "notes_on_the_results": {"notes": ["Electrons: 42.3 mₑ at 9° from the normal to the ab plane, 240 along b and 430 at 9° from a, with a harmonic mean of 100. Their density-of-states mass, with all bands and valleys, is 22.7 mₑ. At the edge's own wavevector, the next band of its spin lies 1.06 eV higher. Among the states within 0.1 eV of the edge, that vertical distance falls to about 1.03 eV.", "Holes: 39.6 mₑ along b, 74 at 4° from the normal to the ab plane and 210 at 4° from a, with a harmonic mean of 69. Their density-of-states mass, with all bands and valleys, is 18.5 mₑ. At the edge's own wavevector, the next band of its spin lies 0.26 eV lower. Among the states within 0.1 eV of the edge, that vertical distance falls to about 0.24 eV.", "The gap of these bands, 1.61 eV, is well under HSE06's, 2.98, but HSE06 can overstate the gaps of such compounds, so either may be the nearer.", "The magnetic cell is twice as large as the crystal's primitive cell. That folds the bands, so the next band can be the same one, brought from another wavevector."], "on_the_method": {"known_error": "We have no test on magnets or on bands as narrow as its electrons' and holes', whose masses depend strongly on the functional and the U, and whose real carriers often hop as small polarons."}}, "run_times": {"this_property": ["r²SCAN+U+rVV10 single point with band energies, 5 runs (16 atoms, 96 k-points, spin-polarised): from 11 s (bands at 40 k-points) to 2.4 min (bands at 320 k-points) on 16 vCPUs, summing to 4.6 min.", "BoltzTraP2, band interpolation and Boltzmann transport (16 atoms, 6 bands, 74 irreducible k-points): 5 s on 4 vCPUs (AMD EPYC).", "Together these used 74 vCPU-minutes."]}}